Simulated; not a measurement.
{"formula": "K2Nb3Br9", "space_group": "C2/m", "property": "refractive index and optical absorption", "method": {"name": "r²SCAN+rVV10 by independent particles, moved to HSE06's gap, without excitons, local fields, phonons or spin–orbit coupling", "program": "dft", "known_error": "In our tests on 54 crystals with direct gaps over 1.2 eV, it missed the refractive index measured below the gap by 3% on average, while Abbe numbers were about a quarter too high, and absorption near the edge was often only half the measured."}, "notes": ["The onsets share the error of HSE06's gap. We have no test on such crystals, and in our tests on other compounds of early transition metals HSE06 was usually wider than the measured gap, mostly an edge of absorption, by 0.4 to 1.0 eV.", "The remaining notes are on the crystal's structure and ground state.", "The gap of a halide in r²SCAN+rVV10 is typically 25 to 35% too narrow, by our tests."], "structure": {"cell": {"a": 10.694, "b": 16.894, "c": 9.937, "beta": 115.86}, "sites": [["K", "8j", 0.0989, 0.1598, 0.3252], ["Nb", "4i", 0.3886, 0, 0.1297], ["Nb", "8j", 0.1319, 0.4127, 0.1381], ["Br", "4g", 0, 0.2852, 0], ["Br", "4i", 0.173, 0, 0.662], ["Br", "4i", 0.2381, 0, 0.2995], ["Br", "8j", 0.0265, 0.3929, 0.3266], ["Br", "8j", 0.1901, 0.2065, 0.6742], ["Br", "8j", 0.2028, 0.1083, 0.99]], "relaxed_in": "r²SCAN+rVV10", "starting_structure": "a calculated one from the Materials Project"}, "values": {"refractive_index_at_long_wavelengths": 2.49, "electronic_permittivity": 6.18, "refractive_index_at_589_nm": 2.18, "refractive_index_at_589_nm_by_polarisation": {"perpendicular to the ab plane": 2.13, "along b": 2.17, "along a": 2.25}, "birefringence_at_long_wavelengths": 0.02, "birefringence_at_589_nm": 0.118, "abbe_number": null, "onset_of_direct_absorption_at_1_per_μm_eV": 1.48, "onset_above_band_gap_eV": 0.05, "onset_of_direct_absorption_at_10_per_μm_eV": 1.53, "direct_absorption_at_589_nm_per_μm": 0, "efficiency_of_an_ideal_solar_cell_0.5_μm_thick_by_direct_absorption_percent": 19.3}, "ground_state": {"method": "r²SCAN+rVV10", "program": "dft", "energy_above_hull_meV_per_atom": 0, "magnetic_order": "none"}, "notes_on_the_results": {"notes": ["Every transition is moved up by 0.33 eV, which makes the least direct gap 1.47 eV, as in HSE06. The band gap in HSE06 is 1.43 eV, and without phonons nothing is absorbed between the two.", "The transition across r²SCAN+rVV10's least direct gap, at Γ, is forbidden or nearly so: its Kane energy 2|p|²/m is under 0.01 eV. The first transition at that point whose mean Kane energy is 1 eV or more lies 2.64 eV higher. But absorption is strong just above that gap, so the transition across the least direct gap doesn't describe the edge.", "The polarisations' onsets lie close together: their spread, from where one reaches 1 per μm to where all do, is 0.03 eV.", "Up to 8 eV, the mean ε₂, smoothed, has 5 peaks, of which the lowest in energy and the most prominent are 8.6 at 1.6 eV, 5.4 at 2.9 eV, 12 at 4.5 eV and 6.3 at 5.4 eV.", "The mean index rises by 0.8823 from 656 to 486 nm, for an Abbe number of 1.3, which doesn't count, since the crystal absorbs at or near those wavelengths.", "Sunlight (AM1.5G) offers 31.6 mA/cm² above the band gap of 1.43 eV, of which a film 500 nm thick on a mirror, with no reflection at its front, absorbs 18.7. With only the radiative loss of a perfect absorber with that gap, a film's efficiency would be 19.3%."]}, "run_times": {"this_property": ["HSE06 single point with band energies (28 atoms, 12 k-points, bands at 6 k-points): 53 s on 32 vCPUs (AMD EPYC).", "r²SCAN+rVV10 single point with independent-particle optics, 2 runs (28 atoms, 3×3×3 k-mesh): 36 s (1 k-point for the optics, 74 empty bands) and 9.7 min (172 empty bands) on 16 vCPUs (AMD EPYC).", "Together these used 3.2 vCPU-hours."]}}